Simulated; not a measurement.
{"formula": "LaPtCrO6", "space_group": "P-31c", "property": "orbital make-up of the electronic states", "method": {"name": "r²SCAN, with Löwdin's projections of the states", "program": "our DFT code", "known_error": "In our tests on 61 crystals, our DFT code and VASP agreed within 0.05 eV on a centre and 1 point on a share nine times in ten, but another choice of orbitals often changes a share by 10 to 60% of itself, and typically moves a centre by 0.1 eV, or by 0.3 for an early metal's d and 0.7 for a metal's p."}, "notes": ["Our DFT code projects the states on free atoms' orbitals, made orthogonal by Löwdin's method, and our own script averages over energy, so counts and shares are approximate.", "A shell's centre is the mean energy of the middle 80% of its filled states, over all its element's atoms, and its marks are the means around their 10% and 90% points. Its count includes its share of the bonds, so a formally empty shell has one too.", "What a shell has below the lowest energy that is counted, as in the 2s bands of N, O and F, is left out, so its count can be short.", "Energies are from the valence-band top, and states are counted down to −12 eV. A shell may have gaps between its marks, so its centre is a mean and needn't be a level. Weight in a distant band can pull a mark far out, and the centre too.", "The shares of the highest filled and the lowest empty state are means over any states that are degenerate with them. Those within 0.3 eV can differ, since a flatter band nearby can outweigh that state.", "The rest of the states lies in shells that aren't named, such as most elements' outer s, or in no orbital, as between the atoms. Most metals' empty p shells aren't projected on, so their neighbours' counts and shares take in part of that weight.", "The d shell of La is wide enough to take in part of the neighbours' states, so its weight in the filled states can be too high.", "The f shell of La is empty in the free atom, so its count is mixed in from other states, and its weight in the filled states depends much on the projection.", "These states are calculated without spin–orbit coupling, which would split Pt 5d, and could mix or swap the make-up of the band edges.", "The remaining notes are on the crystal's structure and ground state.", "The ground state's two gaps alone don't show whether spin–orbit coupling has inverted the bands.", "With spin–orbit coupling a gap in r²SCAN is usually too narrow, unless the bands are inverted, so it needn't be nearer the real one than the gap without.", "r²SCAN can choose the wrong magnetic order, or give one to a crystal that really has none."], "caution": "The crystal's structure or ground state is in some doubt; see the notes after the results.", "values": {"filled_shells": {"La 5d": {"electrons_per_atom": 1.0, "centre_eV": -3.84, "lower_mark_eV": -6.4, "upper_mark_eV": -1.1}, "La 4f": {"electrons_per_atom": 0.2, "centre_eV": -2.57, "lower_mark_eV": -5.3, "upper_mark_eV": -0.4}, "Pt 5d": {"electrons_per_atom": 7.5, "centre_eV": -4.12, "lower_mark_eV": -6.5, "upper_mark_eV": -0.5}, "Cr 3d": {"electrons_per_atom": 3.9, "centre_eV": -3.49, "lower_mark_eV": -6.2, "upper_mark_eV": -0.4}, "O 2p": {"electrons_per_atom": 4.8, "centre_eV": -3.48, "lower_mark_eV": -6.2, "upper_mark_eV": -1.1}}, "shares_within_0.3_eV_of_the_valence_band_top_percent": {"O 2p": 49, "Cr 3d": 25, "Pt 5d": 20, "La 5d": 2, "La 4f": 1, "the rest": 3}, "shares_within_0.3_eV_of_the_conduction_band_bottom_percent": {"Cr 3d": 47, "O 2p": 39, "Pt 5d": 7, "La 5d": 2, "La 4f": 1, "the rest": 4}, "shares_of_the_highest_filled_state_percent": {"O 2p": 58, "Pt 5d": 34, "Cr 3d": 4, "La 4f": 1, "La 5d": 1, "the rest": 2}, "shares_of_the_lowest_empty_state_percent": {"Cr 3d": 57, "O 2p": 34, "La 5d": 3, "Pt 5d": 3, "La 4f": 1, "the rest": 3}}, "structure": {"cell": {"a": 5.136, "c": 10.213}, "sites": [["La", "2b", 0, 0, 0], ["Pt", "2c", "1/3", "2/3", 0.25], ["Cr", "2d", "2/3", "1/3", 0.25], ["O", "12i", 0.0152, 0.3847, 0.6461]], "relaxed_in": "r²SCAN", "starting_structure": "a calculated one from the Open Quantum Materials Database"}, "ground_state": {"method": "r²SCAN", "program": "our DFT code", "energy_above_hull_meV_per_atom": 104, "magnetic_order": "antiferromagnetic", "kind_of_order_is_decided_in_this_method": false}, "notes_on_the_results": {"notes": ["The remaining notes are on the crystal's structure and ground state.", "The magnetic order is undecided, since the lowest states are too close to rank with confidence.", "The gap depends on the order: in r²SCAN and on the same k-points, another state, with a net moment of 1.0 μB per formula unit, has a gap that is 0.22 eV narrower.", "Without a U, the gap in r²SCAN of a compound with moments on an open d shell can be several times too narrow."]}, "run_times": {"this_property": ["Our DFT code, r²SCAN single point with density of states (18 atoms, 147 k-points, 1,014-point k-mesh for the density of states, spin-polarised): 1.7 min on 16 vCPUs (AMD EPYC)."]}}